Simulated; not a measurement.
{"formula": "Th2Hg3Sn3", "space_group": "Pmmm", "property": "plasma frequency and Fermi velocity", "method": {"name": "r²SCAN", "program": "The DFT code and BoltzTraP2 26.3.1", "known_error": "In our tests on 28 metals, its plasma frequencies missed the measured ones by 13% in the median and were mostly too high, most of all in the magnets Fe and FeSn, at 1.7 and 2.6 times the measured."}, "notes": ["BoltzTraP2 interpolated the bands from 2940 irreducible k-points. The sums over the Fermi surface are at 300 K, without spin–orbit coupling. The plasma frequency is Drude's, unscreened. All electrons are taken to have one mean free path λ, which isn't calculated. Correlations that make electrons heavier are left out."], "values": {"plasma_frequency_eV": 5.02, "rms_fermi_velocity_1e5_m_per_s": 6.98, "resistivity_times_mean_free_path_1e-16_ohm_m2": 14.8, "lowest_plasma_frequency_eV": 4.81, "highest_plasma_frequency_eV": 5.27, "resistivity_times_mean_free_path_along_best_axis_1e-16_ohm_m2": 13.7, "resistivity_times_mean_free_path_along_worst_axis_1e-16_ohm_m2": 16.3}, "structure": {"cell": {"a": 4.71, "b": 4.801, "c": 9.208}, "sites": [["Th", "2q", 0, 0, 0.2544], ["Hg", "1e", 0, 0.5, 0], ["Hg", "2t", 0.5, 0.5, 0.2417], ["Sn", "1b", 0.5, 0, 0], ["Sn", "1d", 0.5, 0, 0.5], ["Sn", "1g", 0, 0.5, 0.5]], "relaxed_in": "r²SCAN", "starting_structure": "a calculated one from the Open Quantum Materials Database"}, "ground_state": {"method": "r²SCAN", "program": "dft", "energy_above_hull_meV_per_atom": 7, "magnetic_order": "none"}, "notes_on_the_results": {"notes": ["The plasma frequency is 5.27 eV along b, 4.96 along a and 4.81 along c, with a root mean square of 5.02. On their own k-mesh, these sums have 0.52 states per eV and atom at the Fermi level.", "The resistivity times λ is 13.7 × 10⁻¹⁶ Ω m² along b, 14.7 along a and 16.3 along c, with a harmonic mean of 14.8."]}, "run_times": {"this_property": ["r²SCAN single point with band energies (8 atoms, 216 k-points, bands at 80 k-points): 40 s on 4 vCPUs (Intel Xeon).", "r²SCAN single point with band energies, 9 runs (8 atoms, 216 k-points): from 10 s (bands at 320 k-points) to 44 s (bands at 1,470 k-points) on 16 vCPUs, summing to 4.0 min.", "BoltzTraP2, band interpolation and Boltzmann transport, 5 runs (8 atoms, 5 bands): from 5 s (80 irreducible k-points) to 64 s (2,940 irreducible k-points) on 4 vCPUs (AMD EPYC), summing to 1.7 min.", "Together these used 74 vCPU-minutes."]}}